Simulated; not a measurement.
{"formula": "RaAl2Se4", "space_group": "I422", "property": "relaxed structure and formation energy", "method": {"name": "r²SCAN+rVV10", "program": "dft", "known_error": "On compounds with a large volume per atom in our tests, it missed measured formation enthalpies by 0.06 eV per atom and volumes by 1.7% on average."}, "notes": ["The values with spin–orbit coupling rest on a further run, with no atom moved. All the others leave it out.", "The hull is built from a list of measured and predicted phases of these elements, in the same method. Most of those were relaxed by a learned potential and then loosely by DFT, which in a few left the potential's cell as it was.", "The formation energy is relative to bcc Ra, fcc Al and trigonal Se.", "Nearly all the compounds of Ra from which the hull is built are copies of like elements' compounds, so a missing competing phase is likelier than usual.", "Radium has no stable isotope, so this crystal is radioactive.", "The gap in r²SCAN+rVV10 is typically 20 to 30% too narrow, by our tests.", "With spin–orbit coupling a gap in r²SCAN+rVV10 is usually too narrow, so it needn't be nearer the real one than the gap without."], "values": {"formation_energy_eV_per_atom": -1.485, "energy_above_hull_meV_per_atom": 7, "cohesive_energy_eV_per_atom": 4.34, "band_gap_eV": 3.57, "gap_is_direct": true, "least_direct_gap_eV": 3.57, "density_g_per_cm3": 4.74, "volume_Å3_per_atom": 29.79, "magnetic_order": "none", "formation_energy_with_spin_orbit_eV_per_atom": -1.482, "band_gap_with_spin_orbit_eV": 3.44, "least_direct_gap_with_spin_orbit_eV": 3.44, "dimensions_of_bonding": 3, "is_polar": false, "nearest_neighbours_Å": {"Al–Se": 2.4, "Ra–Se": 3.46}, "neighbours": {"Ra": "8 Se at 3.46 Å", "Al": "4 Se at 2.40 Å [AlSe₄ tetrahedron, angles 100 to 114°]", "Se": "2 Al at 2.40 Å (80° apart) and 2 Ra at 3.46 Å"}, "shortest_distances_of_other_pairs_Å": {"Al–Al": 3.08}, "lowest_mixture_of_other_formulas": [{"formula": "RaAl4Se7", "space_group": "Pmn2_1", "share_of_atoms": 0.857, "formation_energy_eV_per_atom": -1.29, "structure_is_by_analogy": true}, {"formula": "RaSe", "space_group": "Fm-3m", "share_of_atoms": 0.143, "formation_energy_eV_per_atom": -2.251, "structure_is_by_analogy": true}], "energy_above_that_mixture_meV_per_atom": -57}, "structure": {"cell": {"a": 8.228, "c": 6.161}, "sites": [["Ra", "2a", 0, 0, 0], ["Al", "4c", 0, 0.5, 0], ["Se", "8j", 0.1579, 0.6579, 0.25]], "relaxed_in": "r²SCAN+rVV10", "before_relaxation": {"source": "a guess, made by putting other elements into a known structure and scaling its cell", "space_group": "I422", "cell": {"a": 8.168, "c": 6.529}, "sites": [["Ra", "2a", 0, 0, 0], ["Al", "4c", 0, 0.5, 0], ["Se", "8j", 0.1705, 0.6705, 0.25]]}}, "notes_on_the_results": {"notes": ["DFT reaches this structure both by itself and after a learned potential has taken the relaxation's first steps. No distortion of lower symmetry was looked for, except any that an order of spins or orbitals brings, so the crystal may be unstable against one.", "Through its 8 Se, Ra shares edges with 4 Al, and corners with 8 Ra and 8 Al. Through its 4 Se, Al shares edges with 2 Ra and 2 Al, and corners with 4 Ra.", "The crystal lies 7 meV per atom above another structure of this formula, one built by analogy with a form of BaAl₂Se₄, in space group Cccm. That structure has a formation energy of −1.491 eV per atom and 29.9 Å³ per atom, and is listed with 14 atoms in its primitive cell. On its own mesh of k-points, that structure's gap is 3.6 eV in r²SCAN+rVV10.", "No moments survive from a start with parallel spins.", "The band gap is direct, at Γ."]}, "run_times": {"relaxation_and_ground_state": ["The learned potential PET-MAD, first guess at the structure, which DFT may not use (7 atoms): 12 s on 4 vCPUs (AMD EPYC).", "r²SCAN+rVV10 single point, 4 runs (7 atoms): from 11 s (32 k-points) to 30 s (45 k-points, spin-polarised) on 4 vCPUs (AMD EPYC), summing to 83 s.", "r²SCAN+rVV10 relaxation, 2 runs (7 atoms, 5 steps): 31 s (3×3×3 k-mesh) and 34 s (45 k-points) on 4 vCPUs (AMD EPYC).", "r²SCAN+rVV10 single point with band energies, 2 runs (7 atoms, 45 k-points): 15 s (bands at 36 k-points) and 16 s (bands at 21 k-points) on 4 vCPUs (AMD EPYC).", "r²SCAN+rVV10+SOC single point with band energies (7 atoms, 32 k-points, bands at 6 k-points): 53 s on 4 vCPUs (AMD EPYC).", "r²SCAN+rVV10+SOC single point with band energies (7 atoms, 32 k-points, with a search for the band edges over many further k-points): 56 s on 16 vCPUs (AMD EPYC).", "Together these used 31 vCPU-minutes."]}}